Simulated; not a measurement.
{"formula": "Ba2Pd4AgSb3", "space_group": "P-4m2", "property": "relaxed structure and formation energy", "method": {"name": "r²SCAN", "program": "dft", "known_error": "On compounds other than oxides and halides in our tests, it missed measured formation enthalpies by 0.06 eV per atom and volumes by 1.6% on average. Its competing phases and elements may have used any of our builds. Put on one zero, their energies agreed within 0.13 meV per atom in nine of ten, but about one magnetic run in fifty ended in another state."}, "notes": ["A learned potential took the relaxation's first steps, and DFT finished it. No distortion of lower symmetry was looked for, except any that an order of spins or orbitals brings, so the crystal may be unstable against one.", "The values with spin–orbit coupling rest on a further run, with no atom moved. All the others leave it out.", "The hull is built from a list of measured and predicted phases of these elements, in the same method. Most of those were relaxed by a learned potential and then loosely by DFT, which in a few left the potential's cell as it was.", "In our tests the cohesive energies of 22 transition metals missed by 0.4 eV per atom on average, and a compound carries its elements' errors in proportion.", "The states at the Fermi level are averaged over about 0.1 eV.", "A label such as Pd1 counts that element's sites, in the structure's order.", "The formation energy is relative to bcc Ba, fcc Pd (ferromagnetic in r²SCAN, unlike the real metal; the moments lower that metal by about 10 meV per Pd atom), fcc Ag and rhombohedral Sb.", "Our list of phases has no other structure of this formula, so none was compared."], "values": {"formation_energy_eV_per_atom": -0.785, "energy_above_hull_meV_per_atom": 0, "cohesive_energy_eV_per_atom": 3.88, "band_gap_eV": 0.0, "states_at_fermi_level_per_eV_per_atom": 0.47, "unenhanced_sommerfeld_coefficient_mJ_per_K2_per_mol_of_atoms": 1.1, "density_g_per_cm3": 8.13, "volume_Å3_per_atom": 23.96, "magnetic_order": "none", "formation_energy_with_spin_orbit_eV_per_atom": -0.781, "band_gap_with_spin_orbit_eV": 0.0, "states_at_fermi_level_with_spin_orbit_per_eV_per_atom": 0.47, "dimensions_of_bonding": 3, "is_polar": false, "nearest_neighbours_Å": {"Pd–Sb": 2.68, "Pd–Ag": 2.72, "Ba–Ag": 3.56}, "neighbours": {"Ba": "2 Ag at 3.56 Å, 6 Sb (2 at 3.56 and 4 at 3.62 Å) and 8 Pd (4 at 3.58 and 4 at 3.60 Å) [1 more Sb at 4.01 Å]", "Pd1 and Pd2": "4 Sb at 2.71 Å, 4 Pd at 3.35 Å and 4 Ba at 3.58 Å", "Pd3": "3 Sb (1 at 2.68 and 2 at 2.72 Å), 2 Ag at 2.72 Å and 4 Ba at 3.60 Å", "Ag": "4 Pd at 2.72 Å, 4 Sb at 3.35 Å and 4 Ba at 3.56 Å", "Sb1": "4 Pd at 2.72 Å, 4 Ag at 3.35 Å and 4 Ba at 3.56 Å", "Sb2": "5 Pd (1 at 2.68 and 4 at 2.71 Å) and 4 Ba at 3.62 Å [1 more Ba at 4.01 Å]"}, "lowest_mixture_of_other_formulas": [{"formula": "Ba3Pd4Sb4", "space_group": "C2/m", "share_of_atoms": 0.587, "formation_energy_eV_per_atom": -0.961, "structure_is_from": "Alexandria"}, {"formula": "BaPd5Sb3", "space_group": "Cmcm", "share_of_atoms": 0.21, "formation_energy_eV_per_atom": -0.693, "structure_is_from": "Alexandria"}, {"formula": "PdAg5", "space_group": "Cmmm", "share_of_atoms": 0.12, "formation_energy_eV_per_atom": -0.052, "structure_is_from": "Alexandria"}, {"formula": "BaPd3Sb", "space_group": "I4_1md", "share_of_atoms": 0.083, "formation_energy_eV_per_atom": -0.74, "structure_is_by_analogy": true}], "energy_above_that_mixture_meV_per_atom": -8}, "structure": {"cell": {"a": 4.735, "c": 10.688}, "sites": [["Ba", "2g", 0, 0.5, 0.2516], ["Pd", "1a", 0, 0, 0], ["Pd", "1b", 0.5, 0.5, 0], ["Pd", "2g", 0, 0.5, 0.6256], ["Ag", "1c", 0.5, 0.5, 0.5], ["Sb", "1d", 0, 0, 0.5], ["Sb", "2g", 0, 0.5, 0.8763]], "relaxed_in": "r²SCAN", "before_relaxation": {"source": "a calculated one from the Alexandria database", "space_group": "P-4m2", "cell": {"a": 4.754, "c": 10.828}, "sites": [["Ba", "2g", 0, 0.5, 0.2518], ["Pd", "1a", 0, 0, 0], ["Pd", "1b", 0.5, 0.5, 0], ["Pd", "2g", 0, 0.5, 0.6282], ["Ag", "1c", 0.5, 0.5, 0.5], ["Sb", "1d", 0, 0, 0.5], ["Sb", "2g", 0, 0.5, 0.8761]]}}, "notes_on_the_results": {"notes": ["The relaxed crystal is itself among the listed phases, one from Alexandria.", "No lower state came from starting with parallel or opposed spins."]}, "run_times": {"relaxation_and_ground_state": ["The learned potential PET-MAD, first guess at the structure, which DFT may not use (10 atoms): 10 s on 4 vCPUs (AMD EPYC).", "r²SCAN single point, 8 runs: from 10 s (10 atoms, 128 k-points, light settings) to 52 s (20 atoms, 64 k-points, spin-polarised, light settings) on 4 vCPUs (AMD EPYC), summing to 2.9 min.", "r²SCAN single point, 2 runs (20 atoms, 64 k-points, spin-polarised, light settings): 24 to 32 s each on 16 vCPUs (AMD EPYC).", "r²SCAN relaxation (10 atoms, 192 k-points, 4 steps): 12 s on 16 vCPUs (AMD EPYC).", "r²SCAN single point with band energies (10 atoms, 196 k-points, bands at 111 k-points): 14 s on 16 vCPUs (AMD EPYC).", "r²SCAN single point with density of states (10 atoms, 72 k-points, 576-point k-mesh for the density of states): 37 s on 4 vCPUs (AMD EPYC).", "r²SCAN+SOC single point with density of states (10 atoms, 72 k-points, 576-point k-mesh for the density of states): 32 s on 16 vCPUs (AMD EPYC).", "Together these used 45 vCPU-minutes."]}}